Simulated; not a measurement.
{"series": "exchange with a surface group, as the crystal changes (reaction: SiH₃CH₃(g) + H* → SiH₂CH₃* + H₂(g); face: (111); cover of the other sites: H)", "what_changes": "the crystal", "about": "These values are gathered from the members' own records, and the series may have further members that aren't given here. A pair of members is compared in the methods that have both. The methods disagree on it if two put it in opposite orders, each by more than any stated margin, and it's otherwise too close to tell if one is within that margin. Signs are counted likewise. A percentage is null where the mean size is within the margin. Agreement between methods doesn't show that they're right.", "quantities": [{"quantity": "the barrier from the lowest earlier minimum on the surface to the saddle, in eV", "methods_and_checks": ["Plane-wave PAW DFT on slabs in the DFT code, with no zero-point terms. A learned potential proposed the structures, r²SCAN+rVV10 converged them, and any other method is a single point on those. This sort of step hasn't been checked against measurements. Where 17 of our saddles' energies from the gas were set against experiments, mostly for small molecules on silicon and metals, r²SCAN+rVV10 was off by 0.38 eV on average (70% of their mean size), and too low in 16. On the same structures the error was 0.30 eV (55%) in rev-vdW-DF2, 0.28 eV (51%) in RPBE. RPBE has no dispersion term, so can put a state that dispersion binds, as it does a large adsorbed molecule, far too high. The methods' agreement is therefore also counted without it. A value “on a cluster” is a hybrid's on the slab, corrected to the named method on a cluster that is cut from it, and so isn't independent of that hybrid's."], "members": [{"member": "Ge, at a surface Ge atom", "r²SCAN+rVV10": 2.25, "CCSD(T) on a cluster": 2.6, "HSE06-D3(BJ)": 2.26, "rev-vdW-DF2": 2.15, "RPBE": 2.36, "ωB97M-V": 2.6}, {"member": "Si, at a surface Si atom", "r²SCAN+rVV10": 2.38, "CCSD(T) on a cluster": 2.79, "HSE06-D3(BJ)": 2.37, "rev-vdW-DF2": 2.33, "RPBE": 2.57, "ωB97M-V": 2.72}], "agreement": {"margin": 0.03, "all methods but CCSD(T) on a cluster and RPBE": {"on_each_member's_sign": {"agree": 2, "disagree": 0}, "on_each_pair's_order": {"agree": 1, "disagree": 0}}, "all methods": {"on_each_member's_sign": {"agree": 2, "disagree": 0}, "on_each_pair's_order": {"agree": 1, "disagree": 0}}, "HSE06-D3(BJ) against r²SCAN+rVV10": {"on_each_member's_sign": {"agree": 2, "disagree": 0}, "on_each_pair's_order": {"agree": 1, "disagree": 0}, "mean_difference": 0.0, "mean_absolute_difference_as_percent_of_the_mean_size": 0.4, "mean_absolute_difference_in_changes_between_members_as_percent_of_their_mean_size": 15.4}, "rev-vdW-DF2 against r²SCAN+rVV10": {"on_each_member's_sign": {"agree": 2, "disagree": 0}, "on_each_pair's_order": {"agree": 1, "disagree": 0}, "mean_difference": -0.075, "mean_absolute_difference_as_percent_of_the_mean_size": 3.2, "mean_absolute_difference_in_changes_between_members_as_percent_of_their_mean_size": 38.5}, "ωB97M-V against r²SCAN+rVV10": {"on_each_member's_sign": {"agree": 2, "disagree": 0}, "on_each_pair's_order": {"agree": 1, "disagree": 0}, "mean_difference": 0.345, "mean_absolute_difference_as_percent_of_the_mean_size": 14.9, "mean_absolute_difference_in_changes_between_members_as_percent_of_their_mean_size": 7.7}, "CCSD(T) on a cluster against r²SCAN+rVV10": {"on_each_member's_sign": {"agree": 2, "disagree": 0}, "on_each_pair's_order": {"agree": 1, "disagree": 0}, "mean_difference": 0.38, "mean_absolute_difference_as_percent_of_the_mean_size": 16.4, "mean_absolute_difference_in_changes_between_members_as_percent_of_their_mean_size": 46.2}, "RPBE against r²SCAN+rVV10": {"on_each_member's_sign": {"agree": 2, "disagree": 0}, "on_each_pair's_order": {"agree": 1, "disagree": 0}, "mean_difference": 0.15, "mean_absolute_difference_as_percent_of_the_mean_size": 6.5, "mean_absolute_difference_in_changes_between_members_as_percent_of_their_mean_size": 61.5}}}, {"quantity": "the largest rise on the whole way from the reactants to the products, any desorption included, in eV", "methods_and_checks": ["Plane-wave PAW DFT on slabs in the DFT code, with no zero-point terms. A learned potential proposed the structures, r²SCAN+rVV10 converged them, and any other method is a single point on those. This sort of step hasn't been checked against measurements. Where 17 of our saddles' energies from the gas were set against experiments, mostly for small molecules on silicon and metals, r²SCAN+rVV10 was off by 0.38 eV on average (70% of their mean size), and too low in 16. On the same structures the error was 0.30 eV (55%) in rev-vdW-DF2, 0.28 eV (51%) in RPBE. RPBE has no dispersion term, so can put a state that dispersion binds, as it does a large adsorbed molecule, far too high. The methods' agreement is therefore also counted without it. A value “on a cluster” is a hybrid's on the slab, corrected to the named method on a cluster that is cut from it, and so isn't independent of that hybrid's."], "members": [{"member": "Ge, at a surface Ge atom", "r²SCAN+rVV10": 2.25, "CCSD(T) on a cluster": 2.6, "HSE06-D3(BJ)": 2.26, "rev-vdW-DF2": 2.15, "RPBE": 2.5, "ωB97M-V": 2.6}, {"member": "Si, at a surface Si atom", "r²SCAN+rVV10": 2.38, "CCSD(T) on a cluster": 2.79, "HSE06-D3(BJ)": 2.37, "rev-vdW-DF2": 2.33, "RPBE": 2.7, "ωB97M-V": 2.72}], "agreement": {"margin": 0.03, "all methods but CCSD(T) on a cluster and RPBE": {"on_each_member's_sign": {"agree": 2, "disagree": 0}, "on_each_pair's_order": {"agree": 1, "disagree": 0}}, "all methods": {"on_each_member's_sign": {"agree": 2, "disagree": 0}, "on_each_pair's_order": {"agree": 1, "disagree": 0}}, "HSE06-D3(BJ) against r²SCAN+rVV10": {"on_each_member's_sign": {"agree": 2, "disagree": 0}, "on_each_pair's_order": {"agree": 1, "disagree": 0}, "mean_difference": 0.0, "mean_absolute_difference_as_percent_of_the_mean_size": 0.4, "mean_absolute_difference_in_changes_between_members_as_percent_of_their_mean_size": 15.4}, "rev-vdW-DF2 against r²SCAN+rVV10": {"on_each_member's_sign": {"agree": 2, "disagree": 0}, "on_each_pair's_order": {"agree": 1, "disagree": 0}, "mean_difference": -0.075, "mean_absolute_difference_as_percent_of_the_mean_size": 3.2, "mean_absolute_difference_in_changes_between_members_as_percent_of_their_mean_size": 38.5}, "ωB97M-V against r²SCAN+rVV10": {"on_each_member's_sign": {"agree": 2, "disagree": 0}, "on_each_pair's_order": {"agree": 1, "disagree": 0}, "mean_difference": 0.345, "mean_absolute_difference_as_percent_of_the_mean_size": 14.9, "mean_absolute_difference_in_changes_between_members_as_percent_of_their_mean_size": 7.7}, "CCSD(T) on a cluster against r²SCAN+rVV10": {"on_each_member's_sign": {"agree": 2, "disagree": 0}, "on_each_pair's_order": {"agree": 1, "disagree": 0}, "mean_difference": 0.38, "mean_absolute_difference_as_percent_of_the_mean_size": 16.4, "mean_absolute_difference_in_changes_between_members_as_percent_of_their_mean_size": 46.2}, "RPBE against r²SCAN+rVV10": {"on_each_member's_sign": {"agree": 2, "disagree": 0}, "on_each_pair's_order": {"agree": 1, "disagree": 0}, "mean_difference": 0.285, "mean_absolute_difference_as_percent_of_the_mean_size": 12.3, "mean_absolute_difference_in_changes_between_members_as_percent_of_their_mean_size": 53.8}}}, {"quantity": "the saddle's energy from the gas, in eV", "methods_and_checks": ["Plane-wave PAW DFT on slabs in the DFT code, with no zero-point terms. A learned potential proposed the structures, r²SCAN+rVV10 converged them, and any other method is a single point on those. This sort of step hasn't been checked against measurements. Where 17 of our saddles' energies from the gas were set against experiments, mostly for small molecules on silicon and metals, r²SCAN+rVV10 was off by 0.38 eV on average (70% of their mean size), and too low in 16. On the same structures the error was 0.30 eV (55%) in rev-vdW-DF2, 0.28 eV (51%) in RPBE. RPBE has no dispersion term, so can put a state that dispersion binds, as it does a large adsorbed molecule, far too high. The methods' agreement is therefore also counted without it. A value “on a cluster” is a hybrid's on the slab, corrected to the named method on a cluster that is cut from it, and so isn't independent of that hybrid's."], "members": [{"member": "Ge, at a surface Ge atom", "r²SCAN+rVV10": 2.08, "CCSD(T) on a cluster": 2.37, "HSE06-D3(BJ)": 1.98, "rev-vdW-DF2": 1.98, "RPBE": 2.5, "ωB97M-V": 2.38}, {"member": "Si, at a surface Si atom", "r²SCAN+rVV10": 2.22, "CCSD(T) on a cluster": 2.58, "HSE06-D3(BJ)": 2.12, "rev-vdW-DF2": 2.16, "RPBE": 2.7, "ωB97M-V": 2.5}], "agreement": {"margin": 0.03, "all methods but CCSD(T) on a cluster and RPBE": {"on_each_member's_sign": {"agree": 2, "disagree": 0}, "on_each_pair's_order": {"agree": 1, "disagree": 0}}, "all methods": {"on_each_member's_sign": {"agree": 2, "disagree": 0}, "on_each_pair's_order": {"agree": 1, "disagree": 0}}, "HSE06-D3(BJ) against r²SCAN+rVV10": {"on_each_member's_sign": {"agree": 2, "disagree": 0}, "on_each_pair's_order": {"agree": 1, "disagree": 0}, "mean_difference": -0.1, "mean_absolute_difference_as_percent_of_the_mean_size": 4.7, "mean_absolute_difference_in_changes_between_members_as_percent_of_their_mean_size": 0.0}, "rev-vdW-DF2 against r²SCAN+rVV10": {"on_each_member's_sign": {"agree": 2, "disagree": 0}, "on_each_pair's_order": {"agree": 1, "disagree": 0}, "mean_difference": -0.08, "mean_absolute_difference_as_percent_of_the_mean_size": 3.7, "mean_absolute_difference_in_changes_between_members_as_percent_of_their_mean_size": 28.6}, "ωB97M-V against r²SCAN+rVV10": {"on_each_member's_sign": {"agree": 2, "disagree": 0}, "on_each_pair's_order": {"agree": 1, "disagree": 0}, "mean_difference": 0.29, "mean_absolute_difference_as_percent_of_the_mean_size": 13.5, "mean_absolute_difference_in_changes_between_members_as_percent_of_their_mean_size": 14.3}, "CCSD(T) on a cluster against r²SCAN+rVV10": {"on_each_member's_sign": {"agree": 2, "disagree": 0}, "on_each_pair's_order": {"agree": 1, "disagree": 0}, "mean_difference": 0.325, "mean_absolute_difference_as_percent_of_the_mean_size": 15.1, "mean_absolute_difference_in_changes_between_members_as_percent_of_their_mean_size": 50.0}, "RPBE against r²SCAN+rVV10": {"on_each_member's_sign": {"agree": 2, "disagree": 0}, "on_each_pair's_order": {"agree": 1, "disagree": 0}, "mean_difference": 0.45, "mean_absolute_difference_as_percent_of_the_mean_size": 20.9, "mean_absolute_difference_in_changes_between_members_as_percent_of_their_mean_size": 42.9}}}, {"quantity": "the adsorption energy, in eV", "methods_and_checks": ["Plane-wave PAW DFT on slabs in the DFT code, with no zero-point terms. A learned potential proposed the structures, r²SCAN+rVV10 converged them, and any other method is a single point on those. This sort of step hasn't been checked against measurements. Where 17 of our saddles' energies from the gas were set against experiments, mostly for small molecules on silicon and metals, r²SCAN+rVV10 was off by 0.38 eV on average (70% of their mean size), and too low in 16. On the same structures the error was 0.30 eV (55%) in rev-vdW-DF2, 0.28 eV (51%) in RPBE. RPBE has no dispersion term, so can put a state that dispersion binds, as it does a large adsorbed molecule, far too high. The methods' agreement is therefore also counted without it. A value “on a cluster” is a hybrid's on the slab, corrected to the named method on a cluster that is cut from it, and so isn't independent of that hybrid's."], "members": [{"member": "Ge, at a surface Ge atom", "r²SCAN+rVV10": -0.17, "CCSD(T) on a cluster": -0.23, "HSE06-D3(BJ)": -0.27, "rev-vdW-DF2": -0.17, "RPBE": 0.14, "ωB97M-V": -0.22}, {"member": "Si, at a surface Si atom", "r²SCAN+rVV10": -0.15, "CCSD(T) on a cluster": -0.22, "HSE06-D3(BJ)": -0.25, "rev-vdW-DF2": -0.18, "RPBE": 0.13, "ωB97M-V": -0.22}], "agreement": {"margin": 0.03, "all methods but CCSD(T) on a cluster and RPBE": {"on_each_member's_sign": {"agree": 2, "disagree": 0}, "on_each_pair's_order": {"agree": 0, "disagree": 0, "too_close_to_tell": 1}}, "all methods": {"on_each_member's_sign": {"agree": 0, "disagree": 2}, "on_each_pair's_order": {"agree": 0, "disagree": 0, "too_close_to_tell": 1}}, "HSE06-D3(BJ) against r²SCAN+rVV10": {"on_each_member's_sign": {"agree": 2, "disagree": 0}, "on_each_pair's_order": {"agree": 0, "disagree": 0, "too_close_to_tell": 1}, "mean_difference": -0.1, "mean_absolute_difference_as_percent_of_the_mean_size": 62.5, "mean_absolute_difference_in_changes_between_members_as_percent_of_their_mean_size": null}, "rev-vdW-DF2 against r²SCAN+rVV10": {"on_each_member's_sign": {"agree": 2, "disagree": 0}, "on_each_pair's_order": {"agree": 0, "disagree": 0, "too_close_to_tell": 1}, "mean_difference": -0.015, "mean_absolute_difference_as_percent_of_the_mean_size": 9.4, "mean_absolute_difference_in_changes_between_members_as_percent_of_their_mean_size": null}, "ωB97M-V against r²SCAN+rVV10": {"on_each_member's_sign": {"agree": 2, "disagree": 0}, "on_each_pair's_order": {"agree": 0, "disagree": 0, "too_close_to_tell": 1}, "mean_difference": -0.06, "mean_absolute_difference_as_percent_of_the_mean_size": 37.5, "mean_absolute_difference_in_changes_between_members_as_percent_of_their_mean_size": null}, "CCSD(T) on a cluster against r²SCAN+rVV10": {"on_each_member's_sign": {"agree": 2, "disagree": 0}, "on_each_pair's_order": {"agree": 0, "disagree": 0, "too_close_to_tell": 1}, "mean_difference": -0.065, "mean_absolute_difference_as_percent_of_the_mean_size": 40.6, "mean_absolute_difference_in_changes_between_members_as_percent_of_their_mean_size": null}, "RPBE against r²SCAN+rVV10": {"on_each_member's_sign": {"agree": 0, "disagree": 2}, "on_each_pair's_order": {"agree": 0, "disagree": 0, "too_close_to_tell": 1}, "mean_difference": 0.295, "mean_absolute_difference_as_percent_of_the_mean_size": 184.4, "mean_absolute_difference_in_changes_between_members_as_percent_of_their_mean_size": null}}}, {"quantity": "the reaction energy, in eV", "methods_and_checks": ["Plane-wave PAW DFT on slabs in the DFT code, with no zero-point terms. A learned potential proposed the structures, r²SCAN+rVV10 converged them, and any other method is a single point on those. This sort of step hasn't been checked against measurements. Where 17 of our saddles' energies from the gas were set against experiments, mostly for small molecules on silicon and metals, r²SCAN+rVV10 was off by 0.38 eV on average (70% of their mean size), and too low in 16. On the same structures the error was 0.30 eV (55%) in rev-vdW-DF2, 0.28 eV (51%) in RPBE. RPBE has no dispersion term, so can put a state that dispersion binds, as it does a large adsorbed molecule, far too high. The methods' agreement is therefore also counted without it. A value “on a cluster” is a hybrid's on the slab, corrected to the named method on a cluster that is cut from it, and so isn't independent of that hybrid's."], "members": [{"member": "Ge, at a surface Ge atom", "r²SCAN+rVV10": -0.34, "CCSD(T) on a cluster": -0.36, "HSE06-D3(BJ)": -0.48, "rev-vdW-DF2": -0.38, "RPBE": 0.0, "ωB97M-V": -0.31}, {"member": "Si, at a surface Si atom", "r²SCAN+rVV10": -0.2, "CCSD(T) on a cluster": -0.21, "HSE06-D3(BJ)": -0.35, "rev-vdW-DF2": -0.26, "RPBE": 0.14, "ωB97M-V": -0.16}], "agreement": {"margin": 0.03, "all methods but CCSD(T) on a cluster and RPBE": {"on_each_member's_sign": {"agree": 2, "disagree": 0}, "on_each_pair's_order": {"agree": 1, "disagree": 0}}, "all methods": {"on_each_member's_sign": {"agree": 0, "disagree": 1, "too_close_to_tell": 1}, "on_each_pair's_order": {"agree": 1, "disagree": 0}}, "HSE06-D3(BJ) against r²SCAN+rVV10": {"on_each_member's_sign": {"agree": 2, "disagree": 0}, "on_each_pair's_order": {"agree": 1, "disagree": 0}, "mean_difference": -0.145, "mean_absolute_difference_as_percent_of_the_mean_size": 53.7, "mean_absolute_difference_in_changes_between_members_as_percent_of_their_mean_size": 7.1}, "rev-vdW-DF2 against r²SCAN+rVV10": {"on_each_member's_sign": {"agree": 2, "disagree": 0}, "on_each_pair's_order": {"agree": 1, "disagree": 0}, "mean_difference": -0.05, "mean_absolute_difference_as_percent_of_the_mean_size": 18.5, "mean_absolute_difference_in_changes_between_members_as_percent_of_their_mean_size": 14.3}, "ωB97M-V against r²SCAN+rVV10": {"on_each_member's_sign": {"agree": 2, "disagree": 0}, "on_each_pair's_order": {"agree": 1, "disagree": 0}, "mean_difference": 0.035, "mean_absolute_difference_as_percent_of_the_mean_size": 13.0, "mean_absolute_difference_in_changes_between_members_as_percent_of_their_mean_size": 7.1}, "CCSD(T) on a cluster against r²SCAN+rVV10": {"on_each_member's_sign": {"agree": 2, "disagree": 0}, "on_each_pair's_order": {"agree": 1, "disagree": 0}, "mean_difference": -0.015, "mean_absolute_difference_as_percent_of_the_mean_size": 5.6, "mean_absolute_difference_in_changes_between_members_as_percent_of_their_mean_size": 7.1}, "RPBE against r²SCAN+rVV10": {"on_each_member's_sign": {"agree": 0, "disagree": 1, "too_close_to_tell": 1}, "on_each_pair's_order": {"agree": 1, "disagree": 0}, "mean_difference": 0.34, "mean_absolute_difference_as_percent_of_the_mean_size": 125.9, "mean_absolute_difference_in_changes_between_members_as_percent_of_their_mean_size": 0.0}}}]}